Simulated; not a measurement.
{"formula": "SnGeS3", "space_group": "P2_1/c", "property": "relaxed structure and ground state", "method": {"name": "revPBE+D3", "program": "dft", "in_general": "The crystal is relaxed with density functional theory in a plane-wave PAW code, using revPBE+D3, with spin. That is revPBE, a GGA functional, with the D3(BJ) correction for dispersion forces. DFT starts from a learned potential's guess (PET-MAD or PET-OMat) where that lies near the starting structure, and from the starting structure too where the guess goes far. A few collinear magnetic orders are tried wherever a moment survives, and the relaxation keeps the starting symmetry unless such an order lowers it. All this is at 0 K, for perfectly ordered crystals, without zero-point energy, spin–orbit coupling or a Hubbard U."}, "caution": "Some of these results are doubtful; see the notes after them.", "structure": {"cell": {"a": 7.066, "b": 9.841, "c": 6.866, "beta": 105.15}, "sites": [["Sn", "4e", 0.1372, 0.087, 0.2666], ["Ge", "4e", 0.3257, 0.7029, 0.5031], ["S", "4e", 0.0493, 0.6806, 0.933], ["S", "4e", 0.2272, 0.4946, 0.4045], ["S", "4e", 0.4797, 0.2019, 0.675]], "relaxed_in": "revPBE+D3", "starting_structure": "a measured one from the Crystallography Open Database", "before_relaxation": {"space_group": "P2_1/c", "cell": {"a": 7.27, "b": 10.197, "c": 6.846, "beta": 105.34}, "sites": [["Sn", "4e", 0.1247, 0.0815, 0.2738], ["Ge", "4e", 0.3189, 0.7084, 0.4967], ["S", "4e", 0.0519, 0.6783, 0.9191], ["S", "4e", 0.2241, 0.5054, 0.4132], ["S", "4e", 0.4874, 0.2158, 0.6856]]}}, "values": {"volume_Å3_per_atom": 23.04, "density_g_per_cm3": 4.14, "formation_energy_eV_per_atom": -0.443, "band_gap_eV": 1.24, "least_direct_gap_eV": 1.54, "magnetic_order": "none"}, "measured": ["Measured at an unlisted temperature: a = 7.270 Å, b = 10.197 Å, c = 6.846 Å and β = 105.34° (Sejkora et al., European Journal of Mineralogy, 2001; COD 9005509). The relaxed volume is 5.8% smaller. In the measured cell, the relaxed fractional coordinates put every atom within 0.17 Å of its measured place."], "notes_on_the_results": {"notes": ["Relaxed SnGeS₃: space group P2_1/c, 20 atoms in the primitive cell, 23.04 Å³ per atom, 4.14 g/cm³", "Neighbours: Sn has 5 S at 2.69 to 3.00 Å [2 more S at 3.37 to 3.38 Å]. Ge has 4 S (2 at 2.21, 1 at 2.27 and 1 at 2.28 Å) [GeS₄ tetrahedron, angles 103 to 119°]. S1 has 1 Ge at 2.21 Å and 3 Sn (1 at 2.81, 1 at 2.87 and 1 at 3.00 Å). S2 has 1 Ge at 2.21 Å and 2 Sn at 2.69 and 2.84 Å. S3 has 2 Ge at 2.27 and 2.28 Å (103° apart). The shortest Sn–Ge distance is 3.50 Å and Ge–Ge 3.56 Å.", "The strongest bonds, judged by their lengths, form layers, and the shortest contact between those is S–S at 3.30 Å.", "DFT ends in this structure from the starting structure. From a learned potential's guess it ends in another form, which isn't clearly lower.", "Formation energy: −0.443 eV per atom, from white Sn (space group I4_1/amd; revPBE+D3 puts this form 96 meV per atom lower than grey Sn), Ge (space group Fd-3m) and orthorhombic S₈ (space group Fddd).", "Magnetism: no moments survive from a start with parallel spins.", "Band gap (revPBE+D3): 1.24 eV, indirect, from the zone-boundary point k = (0.5, 0, 0) to Γ. The least direct gap is 1.54 eV, at Γ. Here k is in the reciprocal axes of the conventional cell."]}, "run_times": {"this_calculation": ["revPBE+D3 single point, 2 runs (20 atoms, 20 k-points, spin-polarised): 13 to 14 s each on 4 vCPUs (AMD EPYC).", "revPBE+D3 relaxation, 4 runs (20 atoms): from 6 s (90 k-points, 2 steps) to 30 s (20 k-points, 14 steps) on 16 vCPUs (AMD EPYC), summing to 50 s.", "revPBE+D3 relaxation, 3 runs (20 atoms): from 11 s (12 k-points, 6 steps) to 29 s (12 k-points, 7 steps) on 4 vCPUs, summing to 56 s.", "revPBE+D3 single point with band energies (20 atoms, 20 k-points, bands at 79 k-points): 8 s on 16 vCPUs (AMD EPYC).", "revPBE+D3 single point with band energies (20 atoms, 20 k-points, bands at 21 k-points): 11 s on 4 vCPUs (AMD EPYC).", "s-dftd3, D3 dispersion energies at several volumes (20 atoms): 1 s on 4 vCPUs (AMD EPYC).", "Together these used 22 vCPU-minutes."]}}